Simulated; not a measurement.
{"formula": "Bi2Te1.867Se1.133", "space_group": "R-3m", "property": "random alloy", "of": {"alloy": "Bi2(Te1-xSex)3", "x": 0.378}, "method": {"name": "r²SCAN+rVV10 on a special quasirandom cell of 75 atoms, at 0 K and without the entropy of mixing; the gap is HSE06's without spin–orbit coupling, self-consistent on one k-point, plus what a dense mesh adds in the end members, and with degenerate band edges averaged", "program": "The DFT code, and icet 4.0 for the arrangement", "known_error": "In our tests on 56 compounds of Tl, Pb or Bi, HSE06 without spin–orbit coupling missed the measured gap by 0.5 eV on average, and was usually too wide; in 15 alloys, mostly of tetrahedral semiconductors, its bowing was 0.2 eV off on average."}, "notes": ["The distances are means over each shared site's 3 or 6 nearest atoms.", "Se is spread evenly over 2 kinds of site, though real atoms may prefer one.", "The formation energy is relative to rhombohedral Bi, trigonal Se and trigonal Te.", "Our list of phases has no other structure of this formula, so none was compared.", "Coordinates of k are in the reciprocal axes of the conventional cell."], "structure": {"cell": {"a": 4.296, "c": 30.907}, "sites": [["Bi", "6c", 0, 0, 0.398], [{"Te": 0.622, "Se": 0.378}, "3a", 0, 0, 0], [{"Te": 0.622, "Se": 0.378}, "6c", 0, 0, 0.2151]], "relaxed_in": "r²SCAN+rVV10", "starting_structure": "one between the relaxed Bi2Te3 and Bi2Se3, both begun in the structure of Bi2Te3, which is a measured one from the Crystallography Open Database"}, "values": {"band_gap_eV": 0.76, "band_gap_with_spin_orbit_eV": null, "gap_type": "direct", "valence_top_at": "Γ", "conduction_bottom_at": "Γ", "gaps_to_the_conduction_edge_at_other_points_eV": {"zone-boundary point k = (0, 0, 1.5)": 1.03}, "bowing_at_this_x_eV": 0.36, "end_members_gaps_in_this_structure_eV": {"Bi2Te3": 0.86, "Bi2Se3": 0.82}, "mixing_energy_meV_per_atom": 12.5, "interaction_parameter_eV_per_shared_site": 0.089, "formation_energy_eV_per_atom": -0.322, "density_g_per_cm3": 7.52, "volume_Å3_per_atom": 32.94, "volume_above_vegards_law_percent": 0.7, "mean_nearest_neighbour_distances_Å": {"Bi–Te": 3.13, "Bi–Se": 3.01}}, "ground_state": {"method": "r²SCAN+rVV10", "program": "dft", "energy_above_hull_meV_per_atom": 27}, "notes_on_the_results": {"notes": ["The gap with spin–orbit coupling has no value, since the coupling may have inverted r²SCAN+rVV10's bands, whose gap is 0.58 eV without it. Taken as it stands, the coupling's change of −0.39 eV would give 0.37 eV.", "Among measured and predicted phases the hull is of Bi2Te2Se (R-3m) and Bi2Se3 (R-3m), and lies 14 meV per atom below the end members in this structure, from which the mixing energy is taken.", "The structure is the supercell's average, in Bi2Te3's symmetry, and the atoms lie up to 0.23 Å from its sites. A learned potential took the relaxation's first steps, and DFT finished it."]}, "run_times": {"this_property": ["r²SCAN+rVV10 single point, 6 runs (5 atoms): from 10 s (100 k-points) to 25 s (100 k-points, spin-polarised) on 4 vCPUs, summing to 1.7 min.", "r²SCAN+rVV10 relaxation, 5 runs (5 atoms): from 28 s (64 k-points, 5 steps) to 77 s (121 k-points, 8 steps) on 4 vCPUs (Intel Xeon), summing to 4.5 min.", "r²SCAN+rVV10 relaxation, 3 runs: from 31 s (5 atoms, 338 k-points, 8 steps) to 22 min (75 atoms, 2×2×2 k-mesh, 5 steps) on 16 vCPUs, summing to 23 min.", "r²SCAN+rVV10 single point with band energies, 6 runs (5 atoms): from 8 s (144 k-points, bands at 23 k-points) to 20 s (144 k-points, bands at 94 k-points) on 4 vCPUs, summing to 81 s.", "r²SCAN+rVV10 single point with band energies (75 atoms, 1 k-point, bands at 8 k-points): 8.8 min on 16 vCPUs (Intel Xeon).", "r²SCAN+rVV10+SOC single point with band energies, 3 runs (5 atoms, bands at 6 k-points): from 28 s (100 k-points) to 52 s (15 k-points) on 4 vCPUs (Intel Xeon), summing to 2.1 min.", "r²SCAN+rVV10+SOC single point with band energies (5 atoms, 100 k-points, with a search for the band edges): 66 s on 16 vCPUs (Intel Xeon).", "r²SCAN+rVV10+SOC single point with band energies (75 atoms, 1 k-point, bands at 1 k-point): 43 min on 32 vCPUs (Intel Xeon).", "The learned potential PET-MAD, first guess at the structure, which DFT may not use (5 atoms): 11 s on 4 vCPUs (Intel Xeon).", "The learned potential PET-MAD, relaxations of the shaken end members, with the choice of their supercell (75 atoms): 25 s on 4 vCPUs (Intel Xeon).", "HSE06 single point with band energies, 4 runs (5 atoms, bands at 6 k-points): from 66 s (121 k-points) to 2.5 min (15 k-points) on 16 vCPUs, summing to 6.4 min.", "icet and the learned potential PET-MAD, search for a special quasirandom structure, and its relaxation to start DFT from (75 atoms): 44 s on 4 vCPUs (Intel Xeon).", "HSE06 single point with unfolded bands (75 atoms, 1 k-point, bands at 3 k-points): 59 min on 32 vCPUs (Intel Xeon).", "Together these used 66 vCPU-hours.", "Of these, the runs added for a random alloy's supercell used 65 vCPU-hours.", "Its runs, timed or not, include those on its pure end members."]}}